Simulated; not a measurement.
{"formula": "Mg3NiPd2In3", "space_group": "P-62m", "property": "Bader charges", "method": {"name": "r²SCAN, with Bader's analysis of the density", "program": "our DFT code", "known_error": "In our tests on over 100 crystals, our DFT code's and VASP's mean charges of an element differed by 0.01 e in the median, and by about 0.3 e at most, in perchlorates, where our DFT code's match a calculation with all the electrons."}, "notes": ["A Bader charge is not an oxidation state: in a salt it's usually smaller, and in an alloy it also counts how the atoms share the space.", "Our own script averages the atoms' charges, and gives any maximum of the density on a bond between two like atoms of a non-metal or metalloid to those atoms.", "Electrons between the atoms, as in an electride, count as an atom's unless the density has a maximum there."], "structure": {"cell": {"a": 7.578, "c": 3.258}, "sites": [["Mg", "3f", 0.3914, 0, 0], ["Ni", "1a", 0, 0, 0], ["Pd", "2d", "1/3", "2/3", 0.5], ["In", "3g", 0.7288, 0, 0.5]], "relaxed_in": "r²SCAN", "starting_structure": "a calculated one from the Alexandria database"}, "values": {"mean_charges_e": {"Mg": 1.57, "Ni": -0.89, "Pd": -1.62, "In": -0.2}, "mean_basin_volumes_Å3": {"Mg": 6.2, "Ni": 17.9, "Pd": 27.8, "In": 23.3}}, "ground_state": {"method": "r²SCAN", "program": "our DFT code", "energy_above_hull_meV_per_atom": 13, "magnetic_order": "none"}, "run_times": {"this_property": ["Our DFT code, r²SCAN single point with Bader charges (9 atoms, 735 k-points): 31 s on 4 vCPUs (AMD EPYC)."]}}